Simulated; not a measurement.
{"formula": "Mg2CoRuAs2", "space_group": "Ibam", "property": "magnetic ground state among collinear orders", "method": {"name": "r²SCAN", "program": "dft", "known_error": "On metals of V to Ni other than oxides and halides in our tests, it told rightly whether a magnet has a net moment or is an antiferromagnet in 82 of 96, made strong magnets' net moments 14% too large on average, and gave moments to 13 of 22 that have no magnetic order. Its competing phases and elements may have used any of our builds. Put on one zero, their energies agreed within 0.13 meV per atom in nine of ten, but about one magnetic run in fifty ended in another state."}, "notes": ["The moments are spins alone, and a site's is that within a sphere whose radius is about 0.4 of its atom's shortest bond.", "r²SCAN puts the magnetic metals Cr, Fe and Co too low in energy beside many of their compounds, so one that has been made can seem unstable, most of all where that element is among its competing phases.", "Plain r²SCAN's moments in the antiferromagnetic metals that we tested were about right where the measured ones are large, but 1 to 2 μB too high where those are about 2 μB or less. Plain r²SCAN also gives moments, small or large, to many metals that have no magnetic order."], "caution": "Some of these results are doubtful; see the notes after them.", "values": {"magnetic_order": "antiferromagnetic", "kind_of_order_is_decided_in_this_method": true, "net_moment_μB_per_formula_unit": 0.0, "site_moments_μB": {"Co": [0.83, -0.83]}, "list_of_orders": [{"order": "the ground state's order (spins opposed in none of the Co–Co pairs at 2.89 Å, all at 5.64 Å and half at 6.59 Å)", "energy_meV_per_magnetic_atom": -1.9}, {"order": "spins opposed in none of the Co–Co pairs at 2.89 Å, none at 5.64 Å and all at 6.59 Å", "energy_meV_per_magnetic_atom": -0.1}, {"order": "parallel spins", "energy_meV_per_magnetic_atom": 0}, {"order": "spins opposed in half of the Co–Co pairs at 2.89 Å, all at 5.64 Å and half at 6.59 Å", "energy_meV_per_magnetic_atom": 42}, {"order": "spins opposed in all of the Co–Co pairs at 2.89 Å, all at 5.64 Å and half at 6.59 Å", "energy_meV_per_magnetic_atom": 95}]}, "structure": {"cell": {"a": 5.633, "b": 11.927, "c": 5.769}, "sites": [["Mg", "8j", 0.2485, 0.1568, 0], ["Co", "4a", 0, 0, 0.25], ["Ru", "4b", 0.5, 0, 0.25], ["As", "8j", 0.2369, 0.8835, 0]], "relaxed_in": "r²SCAN", "starting_structure": "a calculated one from the Alexandria database"}, "ground_state": {"method": "r²SCAN", "program": "dft", "energy_above_hull_meV_per_atom": 115}, "notes_on_the_results": {"notes": ["By their coarse meshes of k-points, the list's energies can be several meV off.", "Spins are parallel out to 2.88 Å, and opposed in all of the Co–Co pairs at 5.63 Å and in none at 5.77 Å. The spins form alternating (110) layers, 5.1 Å apart.", "This is the lowest state found from nine collinear starts. The list's distances and energies, per Co, are from rougher runs with fewer k-points, on the structure relaxed from parallel spins. With the two compared states relaxed and with the full k-points, this state lies 4.1 meV per Co below parallel spins. The list leaves out further states, from +44 up."]}}